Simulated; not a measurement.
{"formula": "Ba6Ni7F26", "space_group": "Immm", "property": "band gap", "method": {"name": "HSE06, without phonons or spin–orbit coupling", "program": "dft", "known_error": "In our tests on 44 magnetic insulators of 3d metals, HSE06 missed the measured gap, mostly an edge of absorption, by 0.7 eV on average, and was usually too wide."}, "notes": ["The least direct gap is taken within one spin.", "Excitations within a partly filled d shell can absorb light far below this gap.", "Coordinates of k are in the reciprocal axes of the conventional cell.", "The remaining notes are on the crystal's structure and ground state.", "r²SCAN+U can choose the wrong magnetic order, or give one to a crystal that really has none."], "structure": {"cell": {"a": 5.867, "b": 12.201, "c": 15.056}, "sites": [["Ba", "4i", 0, 0, 0.1463], ["Ba", "8l", 0, 0.2387, 0.3517], ["Ni", "2b", 0, 0.5, 0.5], ["Ni", "4f", 0.2525, 0.5, 0], ["Ni", "4g", 0, 0.2322, 0], ["Ni", "4j", 0.5, 0, 0.274], ["F", "4i", 0, 0, 0.4091], ["F", "4j", 0.5, 0, 0.1317], ["F", "4j", 0.5, 0, 0.4089], ["F", "8l", 0, 0.2204, 0.1289], ["F", "8n", 0.2507, 0.1121, 0], ["F", "8n", 0.2623, 0.3356, 0], ["F", "16o", 0.2351, 0.385, 0.2429]], "relaxed_in": "r²SCAN+U (U = 2.4 eV on Ni)", "starting_structure": "a guess, made by putting other elements into another crystal's structure, and relaxing or resizing it with learned potentials"}, "values": {"band_gap_eV": 5.91, "gap_type": "between opposite spins", "valence_top_at": "zone-boundary point k = (0, 0, 1)", "conduction_bottom_at": "zone-boundary point k = (0.5, 0.5, 0)", "least_direct_gap_eV": 5.96, "least_direct_gap_at": "zone-boundary point k = (0.5, 0, 0.5)", "sizes_of_the_largest_moments_within_atomic_spheres_μB": {"Ni": 1.75}}, "ground_state": {"method": "r²SCAN+U", "program": "dft", "energy_above_hull_meV_per_atom": 0, "band_gap_eV": 4.62, "magnetic_order": "ferrimagnetic"}, "notes_on_the_results": {"notes": ["The valence top is in the minority spin, and the conduction bottom in the other."]}, "run_times": {"this_property": ["HSE06 single point with band energies (39 atoms, 16 k-points, bands at 4 k-points, spin-polarised): 70 s on 32 vCPUs (AMD EPYC)."]}}